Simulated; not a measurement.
{"material": "amorphous SiO₂/largely crystalline HfO₂ with an oxide layer of Sn, at 10.9×10¹⁴ cations/cm²", "family": "thinner and thicker dipole layers between amorphous silica and largely crystalline hafnia", "design": {"dopant": "Sn", "codopant": null, "share": 50, "cations": 12}, "added_cations_1e14_per_cm2": {"Sn": 10.88}, "method": "Learned potentials made this structure. NEP89 quenched the two films, and PET-MAD relaxed them, and then, with every mass set to 25 u, melted the middle of the stack at 5000 K, held it at 3200 K for 4.5 ps, cooled it to 1400 K in 9 ps and then to 100 K, and relaxed it. r²SCAN at 500 eV (PAW, Γ point, dipole correction) then relaxed it for up to 12 steps, towards 0.12 eV/Å. Atoms tagged 0 stayed where the potentials put them, and those tagged 2 moved as one body. The undoped stacks' and crystalline oxides' values were calculated beforehand in the DFT code, with the same PAW files. A threshold shift is the vacuum step of a blank, which is the same stack with a layer of HfO₂, less this stack's. The blank's layer has as many cations as this one. What HSE06 adds to the blank is taken from a blank with eight. No cell was tested for whether bonds still join the silica to the hafnia.", "check_against_measurements": "At this dose the method failed its check. With La, Al and Y, mean shifts from the blank were 0.37 V off, where predicting no shift gives 0.29, though the three came out in the measured order. From the stack with no layer, which wasn't the check's zero, they were 0.20 V off. The measured values were interpolated or scaled from other doses, and the other elements and quantities are unchecked at this one. No measured shift was compared for Sn.", "limits": "There is no silicon channel, gate metal or fixed charge, and the layer was put at the interface by hand. The potentials have no explicit long-range electrostatics. PET-MAD's energies favour large dipoles more than r²SCAN's do, so it probably exaggerates differences between layers. The slab's free faces can set its gap. The melt's height is fixed by an assumed volume for each oxide, which the added thickness mostly repeats.", "note": "This is one small glass. Its step scatters from glass to glass by 0.6 to 1.2 V, depending on the layer, so only the mean of many is a prediction. A state's shares are as the DFT code divides it among the atoms, and another division would give other shares.", "zero_of_the_shifts": "The blank only adds HfO₂ to HfO₂, which should shift nothing, yet its vacuum step lies 0.41 ± 0.05 V from that of the stack with no layer, for an unknown cause. So the zero of these shifts is unsure by about that much, and those from the blank were mostly more negative than the measured ones.", "threshold_shift_of_all_cells_V": {"mean": 0.073, "standard_error": 0.07, "cells": 122, "mean_from_the_stack_with_no_layer": 0.473}, "r2SCAN": {"vacuum_step_hafnia_less_silica_eV": -0.701, "slab_gap_eV": 1.968, "highest_filled_state_shares": {"Si": 0.0, "O": 0.95, "Hf": 0.05, "Sn": 0.0}, "lowest_empty_state_shares": {"Si": 0.03, "O": 0.57, "Hf": 0.02, "Sn": 0.39}, "threshold_shift_V": -1.024, "largest_force_left_eV_per_angstrom": 0.181, "dopants": {"Sn": {"effective_coordination_number": 5.28, "oxygen_bond_angstrom": 2.044, "share_of_its_oxygens_on_Si": 0.31, "share_of_its_oxygens_on_Hf": 0.58}}, "Si_O_Si_bridges": 42, "oxygens_on_one_Si": 14, "O_O_bonds": 0}, "structure_from_the_learned_potentials": {"cell_angstrom": [10.5, 10.5, 31.0], "elements": "Si Si O O O O Si Si O Si Si Si O O Si O O O O O Si Si Si O Si Si O O Si Si O Si O O O O O Si Si O O O O O O O O O O O Si O Si O O O Si O O O Si O O O O O O O O Si Si O O O O O O O O Hf Hf O Hf Hf O O Hf O O Hf Hf O O O Hf O O O O O O O Hf O O Hf Hf Hf Hf O O Hf Hf O O O Hf Hf O O O O O O Hf O O Hf Hf O O O O Hf O O Hf O O O Hf O Hf O Sn Sn O Sn O O O O O O Sn O O O O Sn Sn Sn O Sn Sn O O O O O Sn O Sn O O O O O O Sn", "tags": "010100010111011111010101011000001110111100011011101101011010000110011010122222112222222112211212121211111112222112212221112122121212211111221111111111111111111111111111111111111111", "positions_angstrom": [[0.085, 1.847, 6.413], [1.128, 8.242, 9.503], [5.733, 1.923, 9.075], [4.555, 3.431, 15.648], [9.48, 2.924, 5.782], [9.494, 8.159, 6.353], [8.336, 3.964, 6.408], [2.652, 9.596, 11.982], [6.788, 7.422, 6.123], [2.08, 1.075, 14.267], [7.658, 5.208, 11.602], [1.528, 7.344, 17.643], [6.843, 3.628, 5.834], [2.44, 5.278, 13.89], [5.298, 9.263, 10.717], [5.726, 6.197, 21.484], [5.922, 8.572, 12.047], [2.056, 0.322, 12.825], [8.656, 5.58, 6.304], [7.792, 10.25, 12.583], [0.212, 9.227, 6.704], [10.032, 3.408, 11.697], [4.4, 2.756, 8.68], [9.953, 1.98, 12.466], [8.275, 7.118, 6.785], [8.821, 7.206, 9.866], [1.602, 9.001, 10.873], [4.267, 8.167, 5.341], [3.259, 9.254, 6.092], [3.869, 7.798, 8.46], [1.657, 8.867, 5.98], [5.261, 3.991, 6.095], [4.038, 3.321, 10.165], [8.382, 8.3, 10.986], [0.965, 4.1, 12.046], [4.216, 2.88, 5.47], [3.965, 10.089, 11.14], [5.211, 3.4, 11.362], [7.376, 0.152, 14.108], [6.309, 4.558, 11.01], [1.594, 2.156, 5.864], [10.28, 0.24, 6.217], [2.362, 7.375, 8.888], [4.851, 8.069, 9.71], [2.8, 9.641, 21.996], [8.092, 7.309, 8.405], [8.281, 1.654, 9.634], [6.569, 4.695, 14.514], [8.431, 5.726, 10.299], [3.715, 9.208, 7.662], [7.549, 8.571, 12.38], [6.439, 10.219, 10.093], [5.203, 6.975, 6.02], [5.308, 6.962, 14.242], [8.313, 3.641, 7.989], [8.692, 0.278, 15.134], [6.758, 1.315, 10.125], [0.012, 2.103, 8.014], [10.435, 7.222, 9.817], [4.516, 6.73, 7.46], [3.172, 1.799, 6.141], [5.078, 5.465, 5.395], [3.427, 1.845, 7.752], [0.256, 3.885, 14.465], [10.062, 3.456, 10.094], [3.462, 0.288, 5.584], [4.916, 3.97, 7.707], [4.516, 3.844, 12.712], [6.147, 2.035, 11.472], [9.313, 2.744, 8.882], [1.6, 3.961, 13.525], [0.502, 9.185, 8.322], [9.442, 7.827, 20.727], [4.254, 4.184, 23.846], [1.778, 2.428, 25.604], [4.587, 5.933, 25.658], [9.837, 2.426, 25.658], [1.778, 5.931, 25.604], [2.307, 1.183, 19.78], [9.328, 9.478, 19.413], [3.144, 9.43, 24.131], [7.027, 9.432, 25.602], [5.732, 7.679, 25.232], [0.48, 4.175, 25.233], [4.254, 0.681, 23.847], [1.726, 7.681, 23.645], [0.479, 7.677, 25.232], [9.152, 9.093, 17.523], [3.007, 0.412, 15.421], [0.483, 0.676, 25.233], [8.395, 9.429, 24.13], [0.893, 6.505, 16.349], [5.764, 9.138, 21.718], [9.507, 0.678, 23.846], [2.629, 0.444, 17.558], [6.977, 7.677, 23.645], [3.765, 2.252, 17.982], [1.778, 9.428, 25.604], [0.284, 2.391, 21.728], [7.028, 5.932, 25.605], [7.791, 3.985, 19.912], [0.462, 9.777, 20.794], [6.771, 4.437, 21.622], [1.695, 8.855, 17.096], [0.284, 8.932, 14.558], [1.145, 7.941, 21.511], [1.584, 4.203, 21.458], [3.143, 5.932, 24.131], [5.729, 0.679, 25.233], [4.586, 9.429, 25.657], [7.024, 2.428, 25.602], [4.217, 9.241, 20.432], [3.364, 4.197, 17.375], [9.837, 5.927, 25.655], [1.727, 4.18, 23.648], [7.79, 8.399, 14.029], [8.394, 2.426, 24.132], [8.394, 5.927, 24.13], [4.584, 2.433, 25.659], [3.762, 9.867, 18.66], [2.85, 7.628, 20.596], [8.279, 9.466, 22.144], [9.504, 4.175, 23.847], [7.845, 2.424, 21.969], [3.144, 2.432, 24.13], [6.976, 0.679, 23.646], [2.907, 2.47, 21.957], [5.729, 4.181, 25.234], [4.457, 5.052, 14.322], [6.974, 4.181, 23.648], [8.216, 5.873, 22.041], [1.727, 0.682, 23.646], [9.505, 7.678, 23.843], [7.269, 7.712, 21.296], [5.084, 7.639, 19.398], [3.05, 5.54, 22.03], [7.017, 0.322, 21.348], [0.566, 6.012, 21.443], [4.255, 7.681, 23.844], [9.837, 9.427, 25.657], [1.543, 0.795, 21.546], [9.172, 5.223, 17.874], [4.089, 5.915, 20.299], [5.112, 3.814, 20.758], [9.236, 2.686, 20.462], [0.489, 7.011, 14.317], [7.678, 6.516, 19.513], [9.454, 2.117, 14.371], [8.785, 3.217, 15.878], [0.597, 1.096, 14.981], [4.48, 8.737, 16.396], [9.246, 6.067, 15.068], [3.156, 8.517, 13.11], [0.002, 4.143, 19.951], [6.582, 3.044, 15.629], [7.252, 1.883, 14.117], [3.902, 5.772, 16.134], [5.157, 0.837, 20.593], [0.623, 0.587, 17.692], [7.14, 5.063, 18.195], [7.324, 6.558, 14.713], [10.257, 4.662, 16.316], [2.409, 2.606, 13.856], [4.797, 7.116, 17.425], [10.373, 9.914, 16.219], [6.691, 3.243, 17.55], [2.803, 4.21, 19.724], [8.698, 4.155, 12.282], [1.492, 3.918, 16.975], [6.699, 6.516, 16.737], [9.668, 6.012, 19.794], [7.464, 6.47, 12.597], [3.954, 2.362, 20.048], [8.658, 0.905, 19.928], [2.864, 6.549, 18.187], [5.868, 10.304, 14.552], [7.394, 9.315, 19.852], [5.052, 5.231, 18.476], [0.503, 7.324, 18.916], [4.575, 8.831, 14.462]]}, "structure_after_r2SCAN": {"cell_angstrom": [10.5, 10.5, 31.0], "elements": "Si Si O O O O Si Si O Si Si Si O O Si O O O O O Si Si Si O Si Si O O Si Si O Si O O O O O Si Si O O O O O O O O O O O Si O Si O O O Si O O O Si O O O O O O O O Si Si O O O O O O O O Hf Hf O Hf Hf O O Hf O O Hf Hf O O O Hf O O O O O O O Hf O O Hf Hf Hf Hf O O Hf Hf O O O Hf Hf O O O O O O Hf O O Hf Hf O O O O Hf O O Hf O O O Hf O Hf O Sn Sn O Sn O O O O O O Sn O O O O Sn Sn Sn O Sn Sn O O O O O Sn O Sn O O O O O O Sn", "tags": "010100010111011111010101011000001110111100011011101101011010000110011010122222112222222112211212121211111112222112212221112122121212211111221111111111111111111111111111111111111111", "positions_angstrom": [[0.085, 1.847, 6.413], [1.103, 8.218, 9.496], [5.733, 1.923, 9.075], [4.523, 2.956, 15.714], [9.48, 2.924, 5.782], [9.494, 8.159, 6.353], [8.336, 3.964, 6.408], [2.632, 9.471, 12.014], [6.788, 7.422, 6.123], [1.977, 0.883, 14.377], [7.612, 5.16, 11.617], [1.298, 6.853, 17.894], [6.843, 3.628, 5.834], [1.872, 5.225, 14.074], [5.313, 9.198, 10.785], [5.473, 5.671, 21.533], [5.868, 8.345, 12.092], [2.123, 0.211, 12.904], [8.656, 5.58, 6.304], [7.87, 9.816, 12.789], [0.212, 9.227, 6.704], [9.873, 3.214, 11.722], [4.4, 2.756, 8.68], [9.7, 1.76, 12.407], [8.275, 7.118, 6.785], [8.791, 7.118, 9.853], [1.571, 8.982, 10.866], [4.267, 8.167, 5.341], [3.259, 9.254, 6.092], [3.869, 7.798, 8.46], [1.657, 8.867, 5.98], [5.261, 3.991, 6.095], [4.016, 3.348, 10.142], [8.273, 8.135, 10.993], [0.81, 3.838, 12.17], [4.216, 2.88, 5.47], [3.979, 9.982, 11.25], [5.094, 3.424, 11.4], [7.287, -0.48, 14.317], [6.104, 4.718, 11.277], [1.594, 2.156, 5.864], [10.28, 0.24, 6.217], [2.362, 7.375, 8.888], [4.882, 8.079, 9.692], [2.536, 9.115, 22.02], [8.092, 7.309, 8.405], [8.257, 1.66, 9.64], [6.507, 4.264, 14.612], [8.335, 5.636, 10.273], [3.715, 9.208, 7.662], [7.511, 8.205, 12.46], [6.434, 10.246, 10.288], [5.203, 6.975, 6.02], [5.26, 6.413, 14.124], [8.313, 3.641, 7.989], [8.574, -0.214, 15.347], [6.737, 1.344, 10.161], [0.012, 2.103, 8.014], [10.409, 7.178, 9.815], [4.516, 6.73, 7.46], [3.172, 1.799, 6.141], [5.078, 5.465, 5.395], [3.427, 1.845, 7.752], [-0.056, 3.492, 14.553], [10.027, 3.416, 10.134], [3.462, 0.288, 5.584], [4.916, 3.97, 7.707], [4.207, 3.66, 12.708], [6.148, 2.15, 11.474], [9.313, 2.744, 8.882], [1.294, 3.724, 13.688], [0.502, 9.185, 8.322], [9.117, 7.317, 20.805], [3.985, 3.656, 23.863], [1.509, 1.9, 25.621], [4.318, 5.406, 25.675], [9.568, 1.898, 25.675], [1.509, 5.403, 25.622], [2.262, 0.429, 19.833], [9.012, 8.943, 19.518], [2.875, 8.902, 24.148], [6.758, 8.904, 25.619], [5.463, 7.152, 25.249], [0.211, 3.648, 25.25], [3.985, 0.154, 23.864], [1.458, 7.153, 23.662], [0.21, 7.149, 25.249], [9.08, 8.583, 17.605], [2.822, 0.254, 15.58], [0.214, 0.149, 25.251], [8.126, 8.901, 24.148], [0.648, 5.903, 16.687], [5.448, 8.646, 21.739], [9.238, 0.15, 23.863], [2.551, -0.004, 17.613], [6.708, 7.149, 23.662], [3.589, 1.787, 18.063], [1.509, 8.901, 25.621], [0.051, 1.847, 21.689], [6.759, 5.404, 25.622], [7.568, 3.507, 19.955], [0.192, 9.256, 20.811], [6.512, 3.911, 21.667], [1.435, 8.297, 17.182], [0.167, 8.381, 14.596], [0.912, 7.4, 21.503], [1.324, 3.7, 21.498], [2.874, 5.405, 24.148], [5.46, 0.152, 25.25], [4.317, 8.902, 25.675], [6.756, 1.901, 25.62], [3.953, 8.816, 20.404], [3.166, 3.723, 17.469], [9.568, 5.399, 25.673], [1.458, 3.652, 23.665], [7.406, 8.141, 14.275], [8.124, 1.899, 24.149], [8.125, 5.4, 24.148], [4.315, 1.905, 25.676], [3.718, 9.207, 18.478], [2.643, 7.149, 20.62], [7.995, 8.967, 22.148], [9.235, 3.648, 23.864], [7.588, 1.9, 21.979], [2.875, 1.904, 24.148], [6.708, 0.151, 23.664], [2.64, 1.949, 21.947], [5.46, 3.653, 25.251], [4.414, 4.556, 14.462], [6.705, 3.653, 23.665], [7.982, 5.324, 22.013], [1.458, 0.154, 23.663], [9.236, 7.151, 23.861], [6.929, 7.221, 21.318], [4.883, 7.142, 19.455], [2.786, 5.027, 22.029], [6.75, -0.168, 21.4], [0.283, 5.482, 21.555], [3.986, 7.154, 23.861], [9.568, 8.899, 25.674], [1.3, 0.231, 21.582], [8.909, 4.777, 17.932], [3.855, 5.43, 20.336], [4.871, 3.325, 20.755], [8.976, 2.169, 20.484], [0.495, 6.529, 14.822], [7.4, 6.046, 19.541], [9.257, 1.618, 14.331], [8.646, 2.618, 15.978], [0.417, 0.652, 14.838], [4.138, 8.118, 16.13], [9.171, 5.671, 15.098], [3.059, 8.278, 13.052], [-0.258, 3.644, 19.98], [6.515, 2.529, 15.703], [7.168, 1.344, 14.206], [3.616, 5.288, 16.14], [4.928, 0.345, 20.594], [0.56, 0.236, 17.583], [6.873, 4.613, 18.251], [7.227, 6.178, 14.861], [10.03, 4.031, 16.514], [2.251, 2.494, 14.104], [4.52, 6.745, 17.464], [10.255, 9.472, 16.3], [6.559, 2.77, 17.613], [2.56, 3.708, 19.716], [8.566, 4.033, 12.266], [1.316, 3.346, 16.999], [6.457, 6.101, 16.771], [9.325, 5.472, 19.995], [7.645, 6.418, 12.697], [3.717, 1.867, 20.126], [8.405, 0.396, 19.94], [2.684, 6.073, 18.282], [5.676, 9.946, 14.586], [7.074, 8.821, 19.872], [4.819, 4.77, 18.466], [0.334, 6.778, 19.19], [4.628, 8.314, 14.258]]}, "run_times": ["melt and quench of 2 cells with the learned potential PET-MAD, 64 runs (180 atoms): 2,368 to 6,278 s each on 4 vCPUs (AMD EPYC, Intel Xeon).", "r²SCAN relaxation, 126 runs (180 atoms): 95 to 953 s each on 16 vCPUs (AMD EPYC, Intel Xeon).", "HSE06 single point, 4 runs (180 atoms): 495 to 912 s each on 16 vCPUs (AMD EPYC, Intel Xeon)."]}